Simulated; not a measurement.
{"formula": "ZrNb3Rh6", "space_group": "P2_1/m", "property": "electric field gradients and quadrupole couplings", "method": {"name": "r²SCAN", "program": "dft", "known_error": "In our tests on 74 crystals, 83 quadrupole couplings of various elements lay typically 10% from the measured ones, and within 25% four times in five, though small ones can be far off."}, "notes": ["The gradients are for atoms at rest. Vzz is the tensor's principal value of largest size. A coupling is the size of eQVzz/h, for the isotope's tabulated quadrupole moment Q (Stone, IAEA, INDC(NDS)-0833, 2021). A site's number counts its element's sites in the structure's order."], "caution": "Some of these results are doubtful; see the notes after them.", "structure": {"cell": {"a": 8.637, "b": 3.98, "c": 9.062, "beta": 92.06}, "sites": [["Zr", "2e", 0.059, 0.25, 0.3761], ["Nb", "2e", 0.2474, 0.25, 0.021], ["Nb", "2e", 0.4407, 0.25, 0.592], ["Nb", "2e", 0.6538, 0.25, 0.2052], ["Rh", "2e", 0.1493, 0.25, 0.7053], ["Rh", "2e", 0.361, 0.25, 0.2975], ["Rh", "2e", 0.542, 0.25, 0.8994], ["Rh", "2e", 0.7542, 0.25, 0.5063], ["Rh", "2e", 0.843, 0.25, 0.8077], ["Rh", "2e", 0.9399, 0.25, 0.0935]], "relaxed_in": "r²SCAN", "starting_structure": "a calculated one from the Alexandria database"}, "values": {"sites": {"Zr": {"Vzz_1e21_V_per_m2": -2.26, "asymmetry": 0.2, "isotope": "91Zr", "quadrupole_coupling_size_MHz": 9.62, "highest_NQR_line_MHz": 2.86}, "Nb1": {"Vzz_1e21_V_per_m2": 0.85, "asymmetry": 0.8, "Vzz_axis": "towards a neighbouring Rh", "isotope": "93Nb", "quadrupole_coupling_size_MHz": 6.56, "highest_NQR_line_MHz": 1.03}, "Nb2": {"Vzz_1e21_V_per_m2": 2.2, "asymmetry": 0.66, "Vzz_axis": "at 20° to its shortest bond (to Rh)", "isotope": "93Nb", "quadrupole_coupling_size_MHz": 17.0, "highest_NQR_line_MHz": 2.73}, "Nb3": {"Vzz_1e21_V_per_m2": -1.82, "asymmetry": 0.93, "Vzz_axis": "at 37° to its shortest bond (to Rh)", "isotope": "93Nb", "quadrupole_coupling_size_MHz": 14.1, "highest_NQR_line_MHz": 2.17}, "Rh1": {"Vzz_1e21_V_per_m2": -5.21, "asymmetry": 0.87}, "Rh2": {"Vzz_1e21_V_per_m2": -3.96, "asymmetry": 0.79}, "Rh3": {"Vzz_1e21_V_per_m2": 3.95, "asymmetry": 0.51}, "Rh4": {"Vzz_1e21_V_per_m2": -4.75, "asymmetry": 0.78}, "Rh5": {"Vzz_1e21_V_per_m2": -6.86, "asymmetry": 0.7}, "Rh6": {"Vzz_1e21_V_per_m2": 5.05, "asymmetry": 0.21}}}, "ground_state": {"method": "r²SCAN", "program": "dft", "energy_above_hull_meV_per_atom": 35, "magnetic_order": "none"}, "notes_on_the_results": {"notes": ["At Nb1, a coarser mesh of k-points changes the gradient by 5%.", "By Löwdin's projections, Nb1's d orbitals hold 4.13 electrons, and dxy + dx²−y² − (dxz + dyz)/2 − dz² is −0.01, with z along the axis of Vzz; Nb2's d orbitals hold 4.24 electrons, and dxy + dx²−y² − (dxz + dyz)/2 − dz² is −0.03, with z along the axis of Vzz; Nb3's d orbitals hold 4.16 electrons, and dxy + dx²−y² − (dxz + dyz)/2 − dz² is +0.23, with z along the axis of Vzz. These counts move charge from anions to cations, so they compare only between sites with like neighbours, and to about 0.03 electron. A positive imbalance makes Vzz more positive, but uneven p orbitals, which aren't counted, often outweigh it.", "At Zr, Rh1, Rh2, Rh3, Rh4, Rh5 and Rh6, a coarser mesh of k-points may change the gradient by up to a quarter, or by 0.04 × 10²¹ V/m² where it is small.", "Where the asymmetry is near 1, Vzz's sign and axis say little."]}, "run_times": {"this_property": ["r²SCAN single point with electric field gradients, 2 runs (20 atoms): 43 s (300 k-points) and 75 s (616 k-points) on 16 vCPUs (Intel Xeon).", "r²SCAN single point (20 atoms, 300 k-points): 1.8 min on 16 vCPUs (Intel Xeon).", "Together these used 60 vCPU-minutes."]}}